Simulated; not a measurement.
{"material": "amorphous Ge₀.₇Ta₀.₃O₂.₁₅ on Ge", "family": "amorphous insulators on silicon, germanium and other cubic channels", "design": {"channel": "Ge", "host": "Ge", "guest": "Ta", "share": 0.3, "nitrogen": 0}, "what": "one cell of amorphous Ge₀.₇Ta₀.₃O₂.₁₅", "formula": "Ta10Ge24O73", "method": "Quenched from the melt with the learned potential PET-MAD, which also gave the vibrations, and relaxed with its cell in r²SCAN (our DFT code). The gap with vibrations is from one snapshot, so its difference from the gap at rest is noisy. A gap is at Γ. It passes over one filled level for every 20 anions, and up to as many empty ones that are spread over fewer than ten atoms. The optical permittivity is from r²SCAN in VASP.", "check_against_measurements": {"summary": "This method failed its check, against internal photoemission from one group on 12 channels and photoemission from seven groups on silicon. Between channels, a change in the insulator's conduction edge over the channel's valence edge was 0.68 eV off (root mean square), where 0.5 was allowed and predicting no change gives 0.70. A change of insulator was 0.69 eV off for electrons, against 0.64, and 0.87 for holes, against 0.92. Without silica, both were about twice as far off as predicting no change. Against internal photoemission, the conduction edges of insulators other than silica lay 0.5 eV too low on silicon, on average, and 0.5 eV too high on germanium. Barriers for holes were 0.7 eV too high on average, and Al₂O₃'s and HfO₂'s on silicon 0.9 to 2.3 eV too high. Nine of the alloy channels weren't compared, SiGe among them. The channel's gap, which the barrier for electrons subtracts, is unchecked, as are the density, the permittivity and the bonds.", "properties": {}}, "caveats": ["By our own rule, a cell is partly crystallised if its cations' strongest Bragg peak is over half a perfect crystal's. Glassy ones have 0.15 to 0.4 of it, and some lie between.", "The hybrid's gaps of these glasses can miss those of real films by about 2 eV either way. Silica's is 9.9 eV against a measured 8.9 (Afanas'ev and Stesmans, 2000)."], "quench_ps": 15.3, "partly_crystallised": false, "density_g_cm3": 4.918, "optical_permittivity_zz": 3.03, "gap_ev": {"r2scan": 3.901, "hse06": 5.059, "dielectric_dependent_pbe0": 6.638, "dielectric_dependent_pbe0_with_vibrations": 6.542}, "cations": {"Ge": {"anions_around": 4.042, "median_bond_angstrom": 1.754}, "Ta": {"anions_around": 5.7, "median_bond_angstrom": 1.959}}, "largest_force_left_ev_angstrom": 0.048, "structure_from_learned_potential": {"lattice_angstrom": [[11.661, 0.0, 0.0], [0.0, 11.661, 0.0], [0.0, 0.0, 11.661]], "sites_fractional": [["O", 0.6282, 0.9487, 0.6567], ["O", 0.4662, 0.5708, 0.9011], ["O", 0.1743, 0.4291, 0.5655], ["O", 0.5896, 0.2054, 0.1755], ["O", 0.159, 0.7307, 0.2045], ["O", 0.3614, 0.0253, 0.0171], ["O", 0.3203, 0.5596, 0.1478], ["O", 0.0103, 0.7001, 0.9795], ["Ge", 0.6555, 0.9401, 0.3057], ["O", 0.098, 0.5506, 0.8305], ["Ge", 0.4004, 0.2221, 0.5083], ["O", 0.1666, 0.9651, 0.6488], ["O", 0.9854, 0.1389, 0.9557], ["Ta", 0.8499, 0.3484, 0.068], ["Ta", 0.2544, 0.099, 0.7337], ["O", 0.1372, 0.9396, 0.0488], ["Ge", 0.2702, 0.6951, 0.112], ["O", 0.5565, 0.7512, 0.5516], ["O", 0.6309, 0.6607, 0.7637], ["O", 0.4904, 0.4256, 0.1991], ["Ge", 0.0044, 0.192, 0.2721], ["Ge", 0.3152, 0.4701, 0.5861], ["Ge", 0.6936, 0.6734, 0.3092], ["O", 0.7652, 0.3682, 0.5565], ["O", 0.1225, 0.5427, 0.3597], ["O", 0.9131, 0.5005, 0.0074], ["Ge", 0.2232, 0.3864, 0.8297], ["O", 0.1907, 0.7515, 0.559], ["O", 0.2524, 0.4201, 0.9701], ["O", 0.7661, 0.5678, 0.3931], ["Ge", 0.2752, 0.177, 0.2704], ["O", 0.5319, 0.3549, 0.7562], ["O", 0.9669, 0.8269, 0.6263], ["O", 0.5452, 0.642, 0.3388], ["Ta", 0.0148, 0.938, 0.7384], ["O", 0.0148, 0.763, 0.3906], ["Ge", 0.06, 0.6604, 0.2894], ["O", 0.9176, 0.8441, 0.1181], ["O", 0.9326, 0.2319, 0.6806], ["Ge", 0.0406, 0.7363, 0.5353], ["O", 0.3918, 0.9116, 0.5824], ["O", 0.9239, 0.1742, 0.3946], ["O", 0.2517, 0.6921, 0.9625], ["Ta", 0.8756, 0.2526, 0.5327], ["Ge", 0.0627, 0.4854, 0.4849], ["Ge", 0.9861, 0.2188, 0.8275], ["Ge", 0.2691, 0.9497, 0.1127], ["O", 0.8093, 0.0092, 0.0384], ["O", 0.8697, 0.0077, 0.7156], ["O", 0.8909, 0.3315, 0.8904], ["Ta", 0.4629, 0.9877, 0.9034], ["O", 0.9818, 0.9151, 0.8887], ["Ge", 0.5074, 0.6275, 0.4842], ["Ta", 0.6821, 0.0795, 0.1113], ["O", 0.3957, 0.3698, 0.5122], ["O", 0.7688, 0.1243, 0.5377], ["O", 0.316, 0.4623, 0.7375], ["O", 0.7195, 0.814, 0.359], ["O", 0.5879, 0.9481, 0.1707], ["O", 0.3008, 0.2785, 0.1618], ["O", 0.473, 0.355, 0.9852], ["O", 0.3795, 0.724, 0.7343], ["Ge", 0.9638, 0.474, 0.8627], ["Ge", 0.7371, 0.0534, 0.6631], ["O", 0.7486, 0.0515, 0.2644], ["O", 0.2711, 0.0328, 0.236], ["O", 0.3644, 0.5978, 0.5227], ["O", 0.7328, 0.4144, 0.1575], ["O", 0.9728, 0.3721, 0.4673], ["O", 0.8642, 0.5486, 0.7743], ["Ge", 0.6127, 0.3443, 0.2208], ["Ta", 0.8786, 0.696, 0.0805], ["O", 0.6832, 0.4692, 0.9082], ["O", 0.7333, 0.6747, 0.1679], ["O", 0.3148, 0.9556, 0.7993], ["O", 0.7657, 0.2194, 0.0459], ["O", 0.6417, 0.347, 0.3676], ["O", 0.5039, 0.8307, 0.896], ["O", 0.5851, 0.5153, 0.545], ["Ta", 0.2767, 0.8325, 0.6688], ["O", 0.2899, 0.157, 0.5896], ["O", 0.5277, 0.1855, 0.5781], ["Ge", 0.5492, 0.2102, 0.7256], ["O", 0.9996, 0.5956, 0.565], ["Ta", 0.3635, 0.4101, 0.0955], ["O", 0.9497, 0.6119, 0.2051], ["O", 0.3488, 0.8222, 0.1302], ["O", 0.958, 0.3049, 0.1793], ["O", 0.5895, 0.0531, 0.9678], ["O", 0.1433, 0.2201, 0.3256], ["Ge", 0.6915, 0.454, 0.4596], ["Ge", 0.5395, 0.4382, 0.8819], ["Ta", 0.9717, 0.9919, 0.0446], ["Ge", 0.5384, 0.8988, 0.5451], ["O", 0.3899, 0.1828, 0.3667], ["Ge", 0.1225, 0.6896, 0.8881], ["O", 0.0874, 0.104, 0.7683], ["O", 0.0016, 0.0727, 0.184], ["O", 0.4463, 0.1131, 0.7856], ["O", 0.684, 0.1574, 0.7603], ["O", 0.263, 0.238, 0.8138], ["O", 0.0743, 0.3516, 0.8124], ["Ge", 0.4974, 0.6973, 0.8247], ["O", 0.5583, 0.9727, 0.4182], ["Ge", 0.7414, 0.5973, 0.8473], ["O", 0.1387, 0.7947, 0.78], ["O", 0.7765, 0.6979, 0.9489]]}, "structure_after_r2scan": {"lattice_angstrom": [[11.818, -0.231, -0.061], [-0.231, 11.541, 0.275], [-0.061, 0.275, 11.696]], "sites_fractional": [["O", 0.6217, 0.9542, 0.6623], ["O", 0.4494, 0.5525, 0.9179], ["O", 0.185, 0.5072, 0.5982], ["O", 0.5927, 0.2045, 0.1634], ["O", 0.1475, 0.7127, 0.2004], ["O", 0.3653, 0.0197, 0.013], ["O", 0.3194, 0.5553, 0.1449], ["O", 0.002, 0.7032, 0.9805], ["Ge", 0.6612, 0.9438, 0.3053], ["O", 0.0736, 0.5561, 0.8311], ["Ge", 0.3991, 0.2381, 0.5098], ["O", 0.1716, 0.9629, 0.6456], ["O", 0.9971, 0.1455, 0.9484], ["Ta", 0.8562, 0.3539, 0.0695], ["Ta", 0.2542, 0.0908, 0.7372], ["O", 0.1385, 0.9497, 0.055], ["Ge", 0.2613, 0.6892, 0.1154], ["O", 0.5867, 0.7521, 0.5525], ["O", 0.5993, 0.656, 0.7739], ["O", 0.5093, 0.4349, 0.1605], ["Ge", 0.0107, 0.1921, 0.2658], ["Ge", 0.3249, 0.4772, 0.5977], ["Ge", 0.6899, 0.6784, 0.2992], ["O", 0.7851, 0.3663, 0.5204], ["O", 0.0983, 0.5304, 0.3656], ["O", 0.8839, 0.5163, 0.0063], ["Ge", 0.2368, 0.3534, 0.8347], ["O", 0.1829, 0.752, 0.5569], ["O", 0.2441, 0.4124, 0.9673], ["O", 0.7625, 0.5675, 0.3762], ["Ge", 0.2796, 0.1743, 0.2748], ["O", 0.5585, 0.3565, 0.7591], ["O", 0.9682, 0.8359, 0.6144], ["O", 0.5465, 0.6465, 0.3434], ["Ta", 0.0149, 0.9367, 0.7378], ["O", 0.0142, 0.7624, 0.384], ["Ge", 0.0447, 0.6523, 0.2913], ["O", 0.9164, 0.8468, 0.1145], ["O", 0.9128, 0.2253, 0.6934], ["Ge", 0.0331, 0.7395, 0.5315], ["O", 0.3993, 0.8916, 0.5799], ["O", 0.926, 0.1967, 0.3848], ["O", 0.2404, 0.691, 0.966], ["Ta", 0.887, 0.2493, 0.5315], ["Ge", 0.0685, 0.4919, 0.5093], ["Ge", 0.9983, 0.2287, 0.8187], ["Ge", 0.2709, 0.9506, 0.1151], ["O", 0.8154, 0.0191, 0.0364], ["O", 0.8641, 0.9894, 0.7244], ["O", 0.9217, 0.3495, 0.8928], ["Ta", 0.4646, 0.9829, 0.9032], ["O", 0.9894, 0.918, 0.8917], ["Ge", 0.5286, 0.628, 0.493], ["Ta", 0.6873, 0.0821, 0.1036], ["O", 0.3635, 0.382, 0.4946], ["O", 0.7832, 0.113, 0.5371], ["O", 0.3398, 0.4204, 0.7403], ["O", 0.7291, 0.8161, 0.3483], ["O", 0.5931, 0.947, 0.1707], ["O", 0.3108, 0.2842, 0.1699], ["O", 0.4528, 0.3327, 0.9714], ["O", 0.355, 0.7109, 0.7495], ["Ge", 0.9371, 0.5023, 0.8638], ["Ge", 0.7423, 0.0497, 0.6677], ["O", 0.7532, 0.0597, 0.2581], ["O", 0.2847, 0.0322, 0.2358], ["O", 0.3928, 0.6074, 0.5488], ["O", 0.75, 0.4023, 0.1735], ["O", 0.0205, 0.3506, 0.5217], ["O", 0.8329, 0.5631, 0.7737], ["Ge", 0.6139, 0.343, 0.21], ["Ta", 0.8679, 0.7006, 0.0765], ["O", 0.6678, 0.4772, 0.9277], ["O", 0.72, 0.679, 0.1561], ["O", 0.3189, 0.947, 0.7951], ["O", 0.7681, 0.2295, 0.0329], ["O", 0.612, 0.351, 0.3597], ["O", 0.49, 0.8211, 0.9058], ["O", 0.599, 0.5045, 0.5427], ["Ta", 0.2731, 0.8278, 0.6649], ["O", 0.2962, 0.1714, 0.6033], ["O", 0.5295, 0.2133, 0.5747], ["Ge", 0.5576, 0.212, 0.7232], ["O", 0.9819, 0.5965, 0.5631], ["Ta", 0.3654, 0.4134, 0.0843], ["O", 0.9315, 0.6127, 0.2058], ["O", 0.339, 0.8186, 0.1384], ["O", 0.9733, 0.3081, 0.1686], ["O", 0.5944, 0.046, 0.9645], ["O", 0.1477, 0.209, 0.3244], ["Ge", 0.6886, 0.4491, 0.4425], ["Ge", 0.5327, 0.4276, 0.8847], ["Ta", 0.9758, 0.9979, 0.0405], ["Ge", 0.546, 0.8948, 0.5474], ["O", 0.387, 0.1792, 0.3779], ["Ge", 0.1124, 0.691, 0.8912], ["O", 0.0852, 0.0985, 0.755], ["O", 0.0009, 0.0721, 0.184], ["O", 0.4543, 0.1105, 0.782], ["O", 0.6899, 0.1576, 0.7528], ["O", 0.2663, 0.2034, 0.8475], ["O", 0.103, 0.3353, 0.7738], ["Ge", 0.4708, 0.6875, 0.8408], ["O", 0.5699, 0.9722, 0.4188], ["Ge", 0.7179, 0.6083, 0.8542], ["O", 0.1296, 0.7948, 0.7775], ["O", 0.7694, 0.7149, 0.9404]]}, "run_times": ["r²SCAN and HSE06 on the channel's crystal in our DFT code (8 atoms): 44 s on 16 vCPUs (Intel Xeon).", "melt, quench and vibrations of the glass with PET-MAD, 6 runs (107 atoms): 1,189 to 2,142 s each on 4 vCPUs (AMD EPYC, Intel Xeon).", "r²SCAN relaxation of the glass in our DFT code, 6 runs (107 atoms): 182 to 937 s each on 16 vCPUs (AMD EPYC, Intel Xeon).", "levels of the glass in our DFT code, once with HSE06 and twice with dielectric-dependent PBE0, 6 runs (107 atoms): 372 to 772 s each on 16 vCPUs (AMD EPYC, Intel Xeon).", "melt and quench of the insulator on the channel with PET-MAD, 10 runs (230 atoms): 1,084 to 1,915 s each on 16 vCPUs (AMD EPYC).", "r²SCAN relaxation of the stack in our DFT code, 10 runs (230 atoms): 247 to 568 s each on 16 vCPUs (Intel Xeon)."]}